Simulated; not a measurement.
{"title": "Cl* + H* → HCl(g), at the two atoms of one dimer (Ge–Cl and Ge–H) on Si(001)-2×1, with its top layer of Ge", "sort": "recombinative desorption", "process": "epitaxy on Si from the vapour, or its doping, pretreatment or contamination", "equation": "Cl* + H* → HCl(g)", "surface": "Si(001)-2×1, with its top layer of Ge: rows of dimers, eight to a cell. It is clean but for the reacting site. The site is the two atoms of one dimer (Ge and Ge), of which the first bears Cl and the second H. In the equation, * marks a group on the surface.", "series": [{"series": "recombinative desorption, as the top layers change (reaction: Cl* + H* → HCl(g); crystal: Si; face: (001)-2×1; cover of the other sites: none; site: the two atoms of one dimer)", "what_changes": "the top layers", "here": "with its top layer of Ge, at the two atoms of one dimer (Ge–Cl and Ge–H)"}, {"series": "recombinative desorption, as the reaction changes (crystal: Si; face: (001)-2×1; cover of the other sites: none; site: the two atoms of one dimer; top layers: with its top layer of Ge)", "what_changes": "the reaction", "here": "Cl* + H* → HCl(g), at the two atoms of one dimer (Ge–Cl and Ge–H)"}, {"series": "recombinative desorption, as the cover of the other sites changes (reaction: Cl* + H* → HCl(g); crystal: Si; face: (001)-2×1; top layers: with its top layer of Ge; at the two atoms of one dimer (Ge–Cl and Ge–H))", "what_changes": "the cover of the other sites", "here": "none"}, {"series": "recombinative desorption, as the site changes (reaction: Cl* + H* → HCl(g); crystal: Si; face: (001)-2×1; cover of the other sites: none; top layers: with its top layer of Ge)", "what_changes": "the site", "here": "at the two atoms of one dimer (Ge–Cl and Ge–H)"}], "method": {"slab": "The slab has 7 atomic layers, and was built at the bulk's r²SCAN+rVV10 lattice constants. Its lowest two layers are held, as is the underside's ending of H. The top's reconstruction and cover were chosen, and weren't tested against others. For this record DFT relaxed all but the 64 held atoms of the slab's 146 (Ge₁₆Si₉₆H₃₃Cl), in a periodic cell of 15.37 by 15.37 Å at 90° (2.36 nm²) that is 25 Å high.", "dft": "Plane-wave PAW DFT in our DFT code, with a cutoff of 510 eV (around which the plane waves fade out), the single k-point (0.25, 0.25), Gaussian smearing of 0.02 eV and a dipole correction. Each gas is one molecule in a box, at the same cutoff. Structures were converged on r²SCAN+rVV10's own forces, to 0.03 eV/Å unless a doubt says otherwise, by our optimiser, in which a learned potential only chooses the next point. Each energy is then a single point with a search for lower electronic states, magnetic ones included. The values in HSE06-D3(BJ), rev-vdW-DF2 and RPBE are such single points on r²SCAN+rVV10's structures, and not those methods' own minima or saddles. RPBE has no dispersion term, so can put a state that dispersion binds, as it does a large adsorbed molecule, far too high.", "search": "Paths were searched with the potential PET-MAD (PET-MAD-S 1.6, learned from r²SCAN without spin), with D3(BJ) added. From 3 choices of reacting atoms it relaxed 189 poses with the bonds half made, tried to climb from 3 of them to saddles, and drove the bonds from 20 other starts, and found 22 paths, repeats included. One of the lowest paths was then tried in DFT. Each saddle has a negative curvature in DFT, and was followed down on both sides. A lower path, or another reaction altogether, may exist.", "zero_point_terms": "They are harmonic, from the vibrations of 8 atoms at and around the reacting bonds, with all the others held. Each is for r²SCAN+rVV10's own states, and needn't suit a method whose value is between others.", "warnings": "The optimiser's points go through the program's interface for dynamics, which can warn of a trajectory's energy whenever the search jumps to an unrelated structure. A real change of electronic state at a given structure shows against its single point, and is then listed as a doubt."}, "known_errors": ["This sort of step missed our check against measurements. Against 6 measured barriers to the desorption of H₂ from Si, Ge and diamond, and of HCl and HBr from Ge, with zero-point terms added and the lowest of our mechanisms for each, r²SCAN+rVV10 was off by 0.33 eV on average (15% of their mean size), and too high in 4. On the same structures the error was 0.34 eV (15%) in HSE06-D3(BJ), 0.43 eV (19%) in rev-vdW-DF2, 0.49 eV (21%) in RPBE. Of 8 differences over 0.3 eV between those cases, r²SCAN+rVV10 had the right sign in 8, and was off by 0.63 eV (39%) on average. Most of the references rest on desorption peaks with an assumed prefactor, and are uncertain by about 15%. The largest misses, on diamond, are each for one mechanism. ", "In 94 random steps of this kind, a second search with two to four times the tries found a path more than 0.1 eV lower, or one with no barrier, in 6, where barriers averaged 1.0 eV. Six slower ones hadn't ended, and neither search can find a mechanism that wasn't among its routes.", "On our structures, mostly of non-metals, VASP's single points repeated 133 of r²SCAN+rVV10's barriers to 0.008 eV on average (1% of their mean size), and 159 reaction energies to 0.012 eV (1%). A finer k-mesh moved such values by under 0.01 eV on average (under 1%), and by 0.17 eV at most.", "Energies are electronic ones, extrapolated to no smearing, with no zero-point, thermal or entropy terms and no spin–orbit coupling. They hold for this slab and coverage, and the slab's size wasn't varied for this case."], "reacting_bonds": {"site_and_mechanism": "the two groups join and leave", "bonds_to_form": ["Cl146–H145"], "bonds_to_break": ["Ge12–H145"], "pairs_that_the_search_drew_together": ["Ge11–H145"], "bonds_free_to_break_or_stay": ["Ge11–Cl146"]}, "outcome": "One saddle was found on the path. The path's largest rise is from the surface before the step to the products apart.", "values": [{"quantity": "barrier", "definition": "The energy of the saddle less that of the surface before the step.", "eV": {"r²SCAN+rVV10": 1.65, "HSE06-D3(BJ)": 1.66, "rev-vdW-DF2": 1.44, "RPBE": 1.45}, "agreement": "The slab's 3 methods with dispersion span 0.22 eV, or 13% of r²SCAN+rVV10's value.", "zero_point_term_to_add_eV": {"r²SCAN+rVV10": -0.08}}, {"quantity": "reverse barrier", "definition": "The energy of the saddle less that of the path's end.", "eV": {"r²SCAN+rVV10": 0.03, "HSE06-D3(BJ)": 0.09, "rev-vdW-DF2": 0.06, "RPBE": 0.11}, "agreement": "The slab's 3 methods with dispersion span 0.06 eV.", "zero_point_term_to_add_eV": {"r²SCAN+rVV10": -0.05}}, {"quantity": "largest rise", "definition": "Each method's own largest rise from one state to a later one, between the reactants and the products, among the states that it calculated. In r²SCAN+rVV10 it's from the surface before the step to the products apart.", "eV": {"r²SCAN+rVV10": 1.96, "HSE06-D3(BJ)": 1.93, "rev-vdW-DF2": 1.66, "RPBE": 1.45}, "agreement": "The slab's 3 methods with dispersion span 0.30 eV, or 15% of r²SCAN+rVV10's value.", "zero_point_term_to_add_eV": {"r²SCAN+rVV10": -0.06}}, {"quantity": "reaction energy", "definition": "The energy of the products apart less that of the surface before the step. It's negative where the step releases energy. The surface after is the lowest of 3 relaxed forms.", "eV": {"r²SCAN+rVV10": 1.96, "HSE06-D3(BJ)": 1.93, "rev-vdW-DF2": 1.66, "RPBE": 1.31}, "agreement": "The slab's 3 methods with dispersion agree on the sign, and span 0.30 eV, or 15% of r²SCAN+rVV10's value. RPBE, without dispersion, has the same sign as r²SCAN+rVV10.", "zero_point_term_to_add_eV": {"r²SCAN+rVV10": -0.06}}, {"quantity": "reaction energy before anything leaves", "definition": "The energy of the path's end less that of the surface before the step.", "eV": {"r²SCAN+rVV10": 1.62, "HSE06-D3(BJ)": 1.58, "rev-vdW-DF2": 1.37, "RPBE": 1.34}, "agreement": "The slab's 3 methods with dispersion agree on the sign, and span 0.25 eV, or 15% of r²SCAN+rVV10's value. RPBE, without dispersion, has the same sign as r²SCAN+rVV10.", "zero_point_term_to_add_eV": {"r²SCAN+rVV10": -0.03}}, {"quantity": "desorption energy of what leaves", "definition": "The energy of the products apart less that of the path's end. It includes the surface's relaxation afterwards, and no barrier to it was searched for.", "eV": {"r²SCAN+rVV10": 0.34, "HSE06-D3(BJ)": 0.35, "rev-vdW-DF2": 0.28, "RPBE": -0.02}, "agreement": "The slab's 3 methods with dispersion agree on the sign, and span 0.07 eV, or 21% of r²SCAN+rVV10's value.", "zero_point_term_to_add_eV": {"r²SCAN+rVV10": -0.04}}], "rate_constants": {"about": "log₁₀ of rates in s⁻¹ over one saddle at one site, by harmonic transition-state theory. Each takes its method's energies, and r²SCAN+rVV10's quantum vibrations of the atoms that the zero-point terms cover, with those under 50 cm⁻¹ raised to that. The spread is that of the methods with dispersion. It isn't the whole error, since tunnelling, other paths, anharmonic motion and the other atoms' entropy are left out. None is given where a barrier is too low for the theory, or from a molecule that the method binds by under 3kT. They haven't been checked against measurements, and aren't rates of growth or etching.", "tables": [{"of": "From the surface before the step over the saddle. The products lie above this saddle, so the whole step can be far slower.", "rates": [{"celsius": 400, "log10_per_second": {"r²SCAN+rVV10": 1.2, "HSE06-D3(BJ)": 1.1, "rev-vdW-DF2": 2.8, "RPBE": 2.7}, "spread_in_decades": 1.7}, {"celsius": 600, "log10_per_second": {"r²SCAN+rVV10": 3.9, "HSE06-D3(BJ)": 3.9, "rev-vdW-DF2": 5.2, "RPBE": 5.1}, "spread_in_decades": 1.3}, {"celsius": 800, "log10_per_second": {"r²SCAN+rVV10": 5.7, "HSE06-D3(BJ)": 5.6, "rev-vdW-DF2": 6.7, "RPBE": 6.6}, "spread_in_decades": 1.1}, {"celsius": 1000, "log10_per_second": {"r²SCAN+rVV10": 6.9, "HSE06-D3(BJ)": 6.8, "rev-vdW-DF2": 7.7, "RPBE": 7.7}, "spread_in_decades": 0.9}]}, {"of": "Backwards from the path's end over the saddle. The molecule can desorb instead, so this doesn't rank gases by how readily they react.", "rates": [{"celsius": 400, "log10_per_second": {"r²SCAN+rVV10": null, "HSE06-D3(BJ)": 11.4, "rev-vdW-DF2": null, "RPBE": null}}, {"celsius": 600, "log10_per_second": {"r²SCAN+rVV10": null, "HSE06-D3(BJ)": 11.5, "rev-vdW-DF2": null, "RPBE": null}}, {"celsius": 800, "log10_per_second": {"r²SCAN+rVV10": null, "HSE06-D3(BJ)": 11.5, "rev-vdW-DF2": null, "RPBE": null}}]}]}, "states": {"about": "All of these are r²SCAN+rVV10's, unless a key names another method. An atom's number is its place in the cell, and a bonded neighbour is any atom within about 1.3 times the sum of the covalent radii, which at a saddle can be a mere contact. Energies count from the surface before the step, with any arriving gas far away. An imaginary wavenumber is from DFT's curvature along a direction that the optimiser's model gave, so its size is a lower limit. Stiff vibrations are the harmonic ones above 1300 cm⁻¹, of the atoms around the reacting bonds alone. Bader's charges are left out where their basins were doubtful, and on a slab with covalent bonds between like atoms, where their signs can mislead. Löwdin's are on another scale, and are too positive by the electrons that their orbitals miss, as their mean shows. A slab's gap and edges are those of the whole thin slab at its k-points, surface states and underside included, so they aren't the material's own. Those points omit Γ, so they can overstate even the slab's gap, and serve only to compare states. Where a molecule has no bound empty level, its LUMO is a state of its box. The dipole is the whole cell's, and is positive where its positive end is on top.", "in_order": [{"state": "the surface before the step", "is": "a minimum", "energy_eV": 0.0, "lengths_Å": {"Cl146–H145": 3.88, "Ge12–H145": 1.53, "Ge11–H145": 3.42, "Ge11–Cl146": 2.19}, "stiff_vibrations_per_cm": [2082], "bonded_neighbours_Å": {"Ge11": "Cl146 2.19, Si27 2.39, Si23 2.39, Ge12 2.50", "Ge12": "H145 1.53, Si28 2.39, Si24 2.39, Ge11 2.50", "H145": "Ge12 1.53", "Cl146": "Ge11 2.19"}, "loewdin_charges_e": {"Ge11": 0.27, "Ge12": 0.06, "H145": 0.0, "Cl146": -0.27, "mean of all atoms": 0.04}, "gap_eV": {"r²SCAN+rVV10": 0.91, "HSE06-D3(BJ)": 1.33}, "band_edges_from_the_vacuum_eV": {"r²SCAN+rVV10": {"highest_filled": -5.47, "lowest_empty": -4.56}, "HSE06-D3(BJ)": {"highest_filled": -5.64, "lowest_empty": -4.32}}, "dipole_e_Å": -0.24}, {"state": "the path's start", "is": "a minimum", "energy_eV": 0.0, "lengths_Å": {"Cl146–H145": 3.89, "Ge12–H145": 1.53, "Ge11–H145": 3.43, "Ge11–Cl146": 2.19}}, {"state": "the saddle", "is": "a saddle", "energy_eV": 1.65, "lengths_Å": {"Cl146–H145": 1.44, "Ge12–H145": 2.03, "Ge11–H145": 2.51, "Ge11–Cl146": 2.58}, "angles_deg": {"Ge12–H145–Cl146": 143, "Ge11–Cl146–H145": 71}, "imaginary_wavenumber_per_cm": 188, "bonded_neighbours_Å": {"Ge11": "Si23 2.37, Si27 2.37, Ge12 2.53, Cl146 2.58", "Ge12": "Si24 2.42, Si28 2.42, Ge11 2.53", "H145": "Cl146 1.44", "Cl146": "H145 1.44, Ge11 2.58"}, "loewdin_charges_e": {"Ge11": 0.2, "Ge12": -0.19, "H145": 0.19, "Cl146": -0.12, "mean of all atoms": 0.04}, "gap_eV": {"r²SCAN+rVV10": 0.92, "HSE06-D3(BJ)": 1.33}, "dipole_e_Å": -0.07}, {"state": "the path's end", "is": "a minimum", "energy_eV": 1.62, "lengths_Å": {"Cl146–H145": 1.3, "Ge12–H145": 2.73, "Ge11–H145": 2.8, "Ge11–Cl146": 2.82}, "stiff_vibrations_per_cm": [2660], "bonded_neighbours_Å": {"Ge11": "Si27 2.37, Si23 2.37, Ge12 2.53", "Ge12": "Si28 2.45, Si24 2.45, Ge11 2.53", "H145": "Cl146 1.30", "Cl146": "H145 1.30"}, "loewdin_charges_e": {"Ge11": 0.18, "Ge12": -0.22, "H145": 0.27, "Cl146": -0.07, "mean of all atoms": 0.04}, "gap_eV": {"r²SCAN+rVV10": 0.91, "HSE06-D3(BJ)": 1.32}, "dipole_e_Å": 0.06}, {"state": "the surface after the step", "is": "a minimum", "bonded_neighbours_Å": {"Ge11": "Si27 2.37, Si23 2.37, Ge12 2.51", "Ge12": "Si28 2.45, Si24 2.45, Ge11 2.51"}, "loewdin_charges_e": {"Ge11": 0.19, "Ge12": -0.15, "mean of all atoms": 0.04}, "gap_eV": {"r²SCAN+rVV10": 0.88, "HSE06-D3(BJ)": 1.3}, "band_edges_from_the_vacuum_eV": {"r²SCAN+rVV10": {"highest_filled": -5.35, "lowest_empty": -4.47}, "HSE06-D3(BJ)": {"highest_filled": -5.5, "lowest_empty": -4.21}}, "dipole_e_Å": -0.07}, {"state": "the leaving gas", "is": "a molecule of HCl", "lengths_Å": {"Cl146–H145": 1.28}, "stiff_vibrations_per_cm": [2972], "bonded_neighbours_Å": {"H145": "Cl146 1.28", "Cl146": "H145 1.28"}, "loewdin_charges_e": {"H145": 0.28, "Cl146": -0.19, "mean of all atoms": 0.05}, "homo_lumo_gap_eV": {"r²SCAN+rVV10": 7.77, "HSE06-D3(BJ)": 8.29}}]}, "structures": {"about": "Positions in Å of the reacting groups and the atoms that hold them, with the vacuum along +z. The slab is periodic in its plane, so two bonded atoms may be printed a cell apart. The minima and saddles are r²SCAN+rVV10's.", "the path's start": "Ge11 8.30 7.69 14.92; Ge12 10.79 7.69 15.03; Si23 7.77 5.65 13.78; Si24 11.45 5.79 13.74; Si27 7.77 9.72 13.78; Si28 11.45 9.58 13.74; H145 11.36 7.69 16.46; Cl146 7.51 7.69 16.96", "the saddle": "Ge11 8.49 7.69 14.68; Ge12 10.95 7.69 15.26; Si23 7.76 5.61 13.78; Si24 11.47 5.85 13.77; Si27 7.76 9.76 13.78; Si28 11.47 9.52 13.77; H145 9.72 7.69 16.87; Cl146 8.33 7.69 17.25", "the path's end": "Ge11 8.55 7.69 14.64; Ge12 10.98 7.69 15.38; Si23 7.76 5.62 13.78; Si24 11.46 5.89 13.79; Si27 7.76 9.75 13.78; Si28 11.46 9.49 13.79; H145 9.13 7.68 17.38; Cl146 7.83 7.68 17.37"}, "run_times": ["relaxations with the learned potential PET-MAD and D3(BJ) (146 atoms): 53 s on 8 vCPUs (AMD EPYC).", "r²SCAN+rVV10 relaxation in our DFT code, with the learned potential PET-MAD choosing the steps, 5 runs (144 to 146 atoms): 50 to 104 s each on 16 vCPUs (AMD EPYC, Intel Xeon).", "r²SCAN+rVV10 single point in our DFT code, with a search for lower electronic states, 9 runs (144 to 146 atoms): 90 to 849 s each on 16 vCPUs (AMD EPYC, Intel Xeon).", "search for the step's paths with the learned potential PET-MAD and D3(BJ) (146 atoms): 3,172 s on 16 vCPUs (AMD EPYC).", "r²SCAN+rVV10 search for saddles and their ends in our DFT code, with the learned potential PET-MAD choosing the steps (146 atoms): 414 s on 16 vCPUs (AMD EPYC).", "r²SCAN+rVV10 relaxation of a molecule in our DFT code, with the learned potential PET-MAD choosing the steps (2 atoms): 11 s on 8 vCPUs (AMD EPYC).", "r²SCAN+rVV10 single point of a molecule in our DFT code, with a search for lower electronic states (2 atoms): 11 s on 8 vCPUs (AMD EPYC).", "rev-vdW-DF2 single point of a molecule in our DFT code, with a search for lower electronic states (2 atoms): 15 s on 8 vCPUs (Intel Xeon).", "RPBE single point of a molecule in our DFT code, with a search for lower electronic states (2 atoms): 13 s on 8 vCPUs (Intel Xeon).", "HSE06-D3(BJ) single point of a molecule in our DFT code, with a search for lower electronic states (2 atoms): 16 s on 8 vCPUs (Intel Xeon).", "rev-vdW-DF2 single point in our DFT code, with a search for lower electronic states (146 atoms): 69 s on 16 vCPUs (AMD EPYC).", "RPBE single point in our DFT code, with a search for lower electronic states (146 atoms): 50 s on 16 vCPUs (AMD EPYC).", "HSE06-D3(BJ) single point in our DFT code, with a search for lower electronic states (146 atoms): 26 s on one H200.", "rev-vdW-DF2 single points on 3 structures in our DFT code, with a search for lower electronic states (146 atoms): 208 s on 16 vCPUs (AMD EPYC).", "RPBE single points on 3 structures in our DFT code, with a search for lower electronic states (146 atoms): 159 s on 16 vCPUs (AMD EPYC).", "HSE06-D3(BJ) single points on 3 structures in our DFT code, with a search for lower electronic states (146 atoms): 61 s on one H200.", "r²SCAN+rVV10 force constants by finite differences in our DFT code, 4 runs (144 to 146 atoms): 487 to 631 s each on 16 vCPUs (AMD EPYC).", "r²SCAN+rVV10 force constants by finite differences in our DFT code (2 atoms): 35 s on 8 vCPUs (Intel Xeon)."]}